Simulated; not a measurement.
{"formula": "KLiSiP2", "space_group": "C2/m", "property": "band gap", "method": {"name": "HSE06, without phonons or spin–orbit coupling, but for the values that name the coupling", "program": "dft", "known_error": "In our tests on 150 semiconductors to which it gave 1 to 4 eV, HSE06 missed the measured gap by 0.3 eV on average, and was up to about 1 eV too narrow in ionic ones."}, "notes": ["HSE06's band edges were sought on its k-mesh, at points where the ground state's bands lie at or near their edges, and where its own levels pointed to a narrower gap. So a place that symmetry doesn't fix is usually taken from those bands, and is only rough.", "Coordinates of k are in the reciprocal axes of the conventional cell."], "values": {"band_gap_eV": 1.13, "gap_type": "indirect", "valence_top_at": "zone-boundary point k = (1, 0, −0.5)", "conduction_bottom_at": "Γ", "least_direct_gap_eV": 1.21, "least_direct_gap_at": "near k = (0.93, 0, −0.23)", "band_gap_with_spin_orbit_eV": 1.13}, "structure": {"cell": {"a": 12.873, "b": 3.761, "c": 9.256, "beta": 99.44}, "sites": [["K", "4i", 0.1476, 0, 0.1562], ["Li", "4i", 0.1925, 0, 0.5697], ["Si", "4i", 0.4435, 0, 0.3441], ["P", "4i", 0.1127, 0, 0.7961], ["P", "4i", 0.385, 0, 0.5635]], "relaxed_in": "r²SCAN", "starting_structure": "a calculated one from the Alexandria database"}, "ground_state": {"method": "r²SCAN", "program": "dft", "energy_above_hull_meV_per_atom": 51, "band_gap_eV": 0.71, "magnetic_order": "none"}, "notes_on_the_results": {"notes": ["Spin–orbit coupling doesn't change the gap in r²SCAN on this structure, and so is taken not to change HSE06's."]}, "run_times": {"this_property": ["HSE06 single point with band energies (10 atoms, 96 k-points, bands at 4 k-points): 16 s on 16 vCPUs (Intel Xeon).", "r²SCAN+SOC single point with band energies (10 atoms, 80 k-points, with a search for the band edges over many further k-points): 14 s on 16 vCPUs (Intel Xeon).", "Together these used 8.0 vCPU-minutes.", "Of these, the runs added for a study of the band edges with spin–orbit coupling (methods run: r²SCAN+SOC) used 3.7 vCPU-minutes.", "A calculation may also rest on runs that weren't added for it."]}}